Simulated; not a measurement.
{"formula": "LuY3O6", "space_group": "C2", "property": "point defect", "of": {"defect": "Zr on Lu's site", "site": ["Lu", "2a", 0, 0.498, 0]}, "method": {"name": "HSE06 supercell at one k-point, with the atoms held where r²SCAN left them after a search in PBEsol, and corrected for its size", "program": "VASP 6.6.1, with our DFT code for the band gap and the permittivities, and pydefect 0.10.1 for the correction"}, "notes": ["VASP then ran HSE06 on four of the defect's structures and on the perfect cell, with the atoms held. Those are the states that were stable in r²SCAN or might become so, with any other spin that lay lowest in PBEsol but that neither of the two could hold, and the hybrid hasn't tested any other charge. The valence-band top is the perfect cell's highest level, moved by r²SCAN's step from its k-point to the true top, and the gap of 5.6 eV is HSE06's by our DFT code.", "Where Zr has a partly filled d or f shell, its levels are less sure, since its structures and spins come from semilocal functionals, and a hybrid too can misplace such a shell.", "Each charge's spin was chosen at a k-point that splits degenerate levels, and in PBEsol unless another came close there, so a higher one may be the true one. Only the nearest neighbours are listed, so longer bonds may be left out.", "The remaining notes are on the crystal's structure and ground state.", "The gap in r²SCAN is typically 20 to 30% too narrow, by our tests."], "caution": "Some of these results are doubtful; see the notes after them.", "values": {"host_band_gap_eV": 5.59, "stable_charges": null, "transition_levels": [{"charges": "+1/0", "above_valence_band_eV": null, "below_conduction_band_eV": null}, {"charges": "0/-1", "above_valence_band_eV": null, "below_conduction_band_eV": null}]}, "structure": {"cell": {"a": 14.913, "b": 10.548, "c": 10.543, "beta": 134.99}, "sites": [["Lu", "2a", 0, 0, 0], ["Lu", "2a", 0, 0.498, 0], ["Lu", "4c", 0.249, 0.2819, 0.2166], ["Y", "2b", 0, 0.0636, 0.5], ["Y", "2b", 0, 0.5656, 0.5], ["Y", "4c", 0.0009, 0.2808, 0.2478], ["Y", "4c", 0.0005, 0.7827, 0.7504], ["Y", "4c", 0.2174, 0.5319, 0.4671], ["Y", "4c", 0.2187, 0.0319, 0.969], ["Y", "4c", 0.249, 0.7819, 0.2809], ["O", "4c", 0.0959, 0.6501, 0.2038], ["O", "4c", 0.0981, 0.4119, 0.4879], ["O", "4c", 0.0995, 0.1517, 0.995], ["O", "4c", 0.1017, 0.9104, 0.7087], ["O", "4c", 0.128, 0.9249, 0.2778], ["O", "4c", 0.1285, 0.423, 0.9793], ["O", "4c", 0.1301, 0.1409, 0.4787], ["O", "4c", 0.1305, 0.6427, 0.7814], ["O", "4c", 0.1395, 0.8818, 0.0202], ["O", "4c", 0.1409, 0.1842, 0.7626], ["O", "4c", 0.1417, 0.3798, 0.2587], ["O", "4c", 0.1432, 0.6863, 0.5239]], "relaxed_in": "r²SCAN", "starting_structure": "a guess, made by putting other elements into another crystal's structure, and relaxing or resizing it with learned potentials"}, "ground_state": {"method": "r²SCAN", "program": "our DFT code", "energy_above_hull_meV_per_atom": 2, "magnetic_order": "none"}, "notes_on_the_results": {"notes": ["Charges from +1 to −1 were calculated, in a supercell of 80 atoms whose images lie 10.5 Å apart. There, at one mean-value k-point, away from Γ, VASP relaxed 13 defect structures with PBEsol, and then, with r²SCAN, the best at each charge that the defect held. A relaxation stops, often at its first step in the second functional, once it is predicted to gain under 4 meV more in the first or 8 meV in the second, and that gain is counted. One that runs out of steps may have up to 50 meV left. The size correction (after Kumagai and Oba) uses a static permittivity of 12.7 to 12.9 by axis. Of three sites it is on the one that is lowest at a charge of +1, by 0.00 and 0.00 eV in PBEsol. Its other charges were started only there, and on another site its levels may differ.", "As the Fermi level rises through the gap, the defect's charge seems to go from +1 to 0, then −1. (+1/0) isn't settled: at a charge of 0, the study in r²SCAN, with self-interaction taken out, traps its electron, and the hybrid binds it less than that study does, and by under 0.6 eV if at all, on a structure from that study. Whatever that state's energy, the charges +1 and −1 cross 5.16 eV above the valence-band top and 0.43 eV below the conduction-band bottom, so the donor level is at least that deep. (0/−1) isn't settled: at a charge of 0, the study in r²SCAN, with self-interaction taken out, traps its electron, and the hybrid binds it less than that study does, and by under 0.6 eV if at all, on a structure from that study. The charge of −1 may not be stable at all, since the state at a charge of 0 may lie lower.", "Counting from the valence-band top, the study from r²SCAN's energies, in the same gap, has (+1/0) at 4.79 eV; (0/−1) unsettled at 5.47 eV. That study's energy at a charge of 0 isn't plain r²SCAN's, whose self-interaction tends to spread a carrier. The trapped electron's energy is taken from its orbital, as calculated in the same structure without that carrier. Not all of that study's levels are settled.", "At a charge of +1, it has 6 O at 2.10 to 2.21 Å, where Lu had 6 O at 2.21 to 2.30 Å. At a charge of −1, it has 6 O at 2.11 to 2.57 Å, where Lu had 6 O at 2.21 to 2.30 Å, and lies 0.3 Å off the site.", "With self-interaction taken out, the study in r²SCAN traps an electron 0.81 eV from the conduction-band bottom, at a charge of 0. Methods can differ by half an eV or more on such a carrier, even on one structure.", "These further numbers aren't settled. A state at a charge of 0 isn't counted, since a carrier is bound less than in r²SCAN with its self-interaction taken out. If it is counted, then by HSE06's own states, at +1, 0 and −1, (+1/0) lies 0.49 eV below the conduction-band bottom, and (0/−1) lies 0.38 eV below the conduction-band bottom.", "HSE06 often makes so wide a gap too narrow, by a few tenths of an eV or, in the widest, by over 2 eV, so levels may lie further from one edge or both than is given, and one just inside the true gap may be missed."], "on_the_method": {"known_error": "Twenty donors' levels were 0.13 eV from measured ones on average, but the eight deeper than 0.1 eV were 0.3 off and the worst 1.2."}}, "run_times": {"this_property": ["Our DFT code, r²SCAN single point (40 atoms, 24 k-points): 16 s on 16 vCPUs (AMD EPYC).", "Our DFT code, HSE06 single point with band energies (40 atoms, 2×2×2 k-mesh, bands at 2 k-points): 5.1 min on 16 vCPUs (AMD EPYC).", "Our DFT code, r²SCAN single point with band energies (40 atoms, 32 k-points, bands at 4 k-points): 25 s on 16 vCPUs (AMD EPYC).", "Our DFT code, r²SCAN DFPT Γ-point phonons, permittivity and Born charges with their ground state (40 atoms, 24 k-points, further k-points of its own for the field's response): 5.0 min on 16 vCPUs (AMD EPYC).", "pydefect, finite-size charge corrections, 22 runs: 2 to 5 s each on 4 vCPUs, summing to 53 s.", "Its runs, timed or not, include those on the perfect crystal, and the semilocal search for the defect's structures."]}}